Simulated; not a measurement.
{"material": "NiAs on β-Ga₂O₃(010)", "family": "contacts to zinc oxide and gallium oxide", "design": {"semiconductor": "beta-Ga2O3", "face": "(010)", "contact": "NiAs"}, "name": "NiAs on β-Ga₂O₃(010)", "semiconductor": "beta-Ga2O3", "semiconductor_face": "(010)", "contact": "NiAs", "contact_structure": "NiAs type", "contact_space_group": "P6_3/mmc", "spin": "none, so any magnetic order is left out", "terminating_element": null, "segregated_element": null, "method": "Periodic cells of alternating semiconductor and contact, each with two interfaces and its own orientation of the contact, which takes the strain. The learned potential PET-MAD chose each cell's endings and arrangement. The DFT code then relaxed all but the semiconductor's middle in r²SCAN (PAW, 480 eV). A barrier joins r²SCAN's Fermi level to the bulk's HSE06 band edges through the electrostatic potential in that middle. It and the interface energy are means of the cell's two interfaces. The interface energy is against the bulk semiconductor and the strained contact, whose strain energy is the learned potential's, at the chemical potentials given, which are in the middle of any range that is left free, and against the pure element for any added atoms. That with no reservoir has each cell at the potentials that favour it least, of those that the two crystals allow. A relaxation has settled once its forces are under 0.12 eV/Å and the next step promises under 0.03 eV, or once they are under 0.35 eV/Å and two steps have gained under 0.03 eV.", "check_against_measurements": {"summary": "This method failed its comparison with measurements on such contacts. Against published electron barriers of 28 contacts on ZnO and β-Ga₂O₃, it was 0.57 eV off (root mean square), and 0.28 eV too low on average. The difference between two contacts was 0.75 eV off, which is worse than the 0.25 eV of predicting none, as it makes barriers vary with the metal far more than measured ones do. Compounds and interface energies are unchecked. That comparison came before the search was made to favour stoichiometric faces, and a rerun of most of its cases was still worse than predicting none. The calculated gaps of ZnO and β-Ga₂O₃ are only 2.50 and 4.19 eV, against a measured 3.35 (as quoted in Allen's thesis, University of Canterbury, 2008) and 4.88 (as quoted by Mock et al., Physical Review B 96, 245205, 2017), so hole barriers are probably too low. So these values are this method's, and aren't known to be a real contact's.", "properties": {}}, "notes": ["with one cell, the barrier is that of the arrangement found, and another search could give a different one", "arsenic's chemical potential is against its layers as r²SCAN relaxed them, which lie much further apart than in grey arsenic", "every interface is clean and at 0 K; the search lets the outer 3 to 4 Å of each crystal mix, which for a reactive metal can take up most or all of the contact, as that may be only 11 Å thick", "the search is short and can miss the lowest arrangement, and the barriers have no image lowering or band bending", "the k-mesh is shifted to leave out the zone's centre, so states at a band's very edge aren't sampled; a negative barrier means that the Fermi level lies in the band, and its size is rough", "in choosing the cells, any more or less O than a stoichiometric face has was priced at whichever end of the semiconductor's range of chemical potentials favours it least"], "caution": "Some of these results are doubtful; see the notes after them.", "electron_barrier_eV": 1.42, "hole_barrier_eV": 2.77, "hse06_band_gap_eV": 4.19, "interface_energy_J_per_m2": 1.68, "interface_energy_with_no_reservoir_J_per_m2": 1.84, "values_are": "means over the cells", "cells_without_a_result": 0, "barrier_standard_error_eV": 0.27, "barrier_standard_error_is": "from the 0.27 eV by which such a contact's cells usually scatter", "chemical_potentials_against_the_elements_eV": {"Ga": -2.61, "O": -1.74, "Ni": -0.29, "As": -0.29}, "cells": [{"contact_face": "(0001)", "contact_strains_percent": [-5.6, -6.9], "area_angstrom2": 69.1, "formula": "As42Ga60Ni47O90", "electron_barrier_eV": 1.42, "hole_barrier_eV": 2.77, "interface_energy_J_per_m2": 1.68, "k_mesh": [6, 2, 1], "largest_force_eV_per_angstrom": 0.093, "relaxation_settled": true, "thickest_mixed_layer_angstrom": 0.0, "contact_atoms": 89, "contact_atoms_over_3.6_angstrom_from_the_semiconductors": 63, "structure_from_the_learned_potential": {"lattice_angstrom": [[5.808, 0.0, 0.0], [2.884, 11.902, 0.0], [-2.836, -1.477, 41.012]], "species": ["Ni", "Ni", "Ni", "Ni", "Ni", "Ni", "Ni", "As", "As", "As", "As", "As", "As", "As", "Ni", "Ni", "Ni", "Ni", "Ni", "Ni", "Ga", "O", "O", "Ga", "O", "O", "O", "O", "Ga", "Ga", "Ga", "Ga", "Ga", "O", "O", "Ga", "O", "O", "O", "O", "O", "O", "Ga", "O", "O", "O", "Ga", "O", "Ga", "Ga", "Ga", "Ga", "Ga", "Ga", "O", "O", "O", "O", "O", "O", "Ga", "Ga", "Ga", "Ga", "O", "O", "O", "O", "O", "O", "Ga", "Ga", "Ga", "Ga", "O", "O", "O", "O", "O", "O", "Ga", "Ga", "Ga", "Ga", "O", "O", "O", "O", "O", "O", "Ga", "Ga", "Ga", "Ga", "O", "O", "O", "O", "O", "O", "Ga", "Ga", "Ga", "Ga", "O", "O", "O", "O", "O", "O", "Ga", "Ga", "Ga", "Ga", "O", "O", "O", "O", "O", "O", "Ga", "Ga", "Ga", "Ga", "O", "O", "O", "O", "O", "O", "Ga", "Ga", "Ga", "Ga", "O", "O", "O", "O", "O", "O", "Ga", "Ga", "O", "Ga", "O", "O", "O", "Ga", "O", "O", "O", "O", "O", "O", "Ga", "O", "O", "Ga", "Ga", "Ga", "Ga", "Ga", "O", "O", "O", "O", "Ga", "O", "O", "Ga", "Ni", "Ni", "Ni", "Ni", "Ni", "Ni", "As", "As", "As", "As", "As", "As", "As", "Ni", "Ni", "Ni", "Ni", "Ni", "Ni", "Ni", "As", "As", "As", "As", "As", "As", "As", "Ni", "Ni", "Ni", "Ni", "Ni", "Ni", "Ni", "As", "As", "As", "As", "As", "As", "As", "Ni", "Ni", "Ni", "Ni", "Ni", "Ni", "Ni", "As", "As", "As", "As", "As", "As", "As", "Ni", "Ni", "Ni", "Ni", "Ni", "Ni", "Ni", "As", "As", "As", "As", "As", "As", "As"], "cartesian_positions_angstrom": [[1.696, 5.844, -15.171], [4.507, 0.533, -15.082], [4.052, 4.126, -15.046], [1.578, 2.516, -15.041], [4.017, 7.576, -15.031], [7.559, 9.268, -15.083], [4.02, 10.862, -14.986], [6.247, 7.534, -14.1], [6.23, 4.159, -13.933], [6.299, 10.87, -13.729], [0.507, 0.868, -13.612], [3.319, 2.443, -13.506], [3.288, 5.906, -13.369], [3.314, 9.334, -13.213], [6.951, 5.912, -12.644], [4.295, 0.728, -12.497], [4.458, 4.156, -12.518], [6.919, 9.047, -12.496], [4.669, 7.592, -12.518], [4.513, 11.151, -12.434], [2.595, 6.865, -10.791], [1.519, 0.072, -10.706], [4.386, 0.085, -10.714], [6.08, 4.937, -10.699], [4.249, 7.746, -10.673], [7.066, 8.209, -10.67], [4.471, 3.976, -10.627], [1.674, 3.674, -10.6], [7.242, 10.14, -10.421], [1.465, 1.877, -10.334], [5.549, 7.832, -9.238], [3.133, 4.05, -9.223], [4.308, 10.932, -9.158], [5.814, 9.863, -9.166], [2.794, 5.938, -9.192], [4.407, 1.023, -9.125], [5.896, 5.939, -9.152], [2.721, 10.034, -9.083], [2.879, 2.041, -9.056], [5.983, 1.914, -9.004], [4.465, 7.894, -7.654], [7.098, 8.041, -7.663], [2.85, 7.007, -7.666], [4.217, 4.022, -7.629], [4.399, 11.884, -7.589], [4.302, 0.007, -7.592], [5.839, 4.883, -7.625], [1.595, 3.874, -7.596], [7.339, 9.98, -7.516], [1.382, 1.922, -7.475], [4.351, 10.825, -6.073], [4.346, 1.066, -6.073], [2.996, 4.097, -6.089], [5.684, 7.818, -6.097], [2.755, 9.925, -6.061], [5.936, 1.969, -6.046], [5.92, 9.821, -6.096], [2.78, 2.07, -6.069], [2.847, 6.019, -6.111], [5.848, 5.905, -6.096], [5.802, 4.873, -4.557], [2.89, 7.029, -4.557], [7.328, 10.013, -4.557], [1.364, 1.888, -4.557], [4.192, 3.996, -4.557], [4.5, 7.906, -4.557], [1.58, 3.888, -4.557], [7.111, 8.013, -4.557], [4.309, 0.045, -4.557], [4.382, 11.857, -4.557], [4.339, 10.824, -3.038], [4.352, 1.078, -3.038], [2.982, 4.062, -3.038], [5.709, 7.839, -3.038], [2.729, 9.947, -3.038], [5.962, 1.955, -3.038], [5.926, 9.839, -3.038], [2.766, 2.062, -3.038], [2.847, 5.996, -3.038], [5.844, 5.906, -3.038], [5.802, 4.873, -1.519], [2.89, 7.029, -1.519], [7.328, 10.013, -1.519], [1.364, 1.888, -1.519], [4.192, 3.996, -1.519], [4.5, 7.906, -1.519], [1.58, 3.888, -1.519], [7.111, 8.013, -1.519], [4.309, 0.045, -1.519], [4.382, 11.857, -1.519], [4.339, 10.824, 0.0], [4.352, 1.078, 0.0], [2.982, 4.062, 0.0], [5.709, 7.839, 0.0], [2.729, 9.947, 0.0], [5.962, 1.955, 0.0], [5.926, 9.839, 0.0], [2.766, 2.062, 0.0], [2.847, 5.996, 0.0], [5.844, 5.906, 0.0], [5.802, 4.873, 1.519], [2.89, 7.029, 1.519], [7.328, 10.013, 1.519], [1.364, 1.888, 1.519], [4.192, 3.996, 1.519], [4.5, 7.906, 1.519], [1.58, 3.888, 1.519], [7.111, 8.013, 1.519], [4.309, 0.045, 1.519], [4.382, 11.857, 1.519], [4.339, 10.824, 3.038], [4.352, 1.078, 3.038], [2.982, 4.062, 3.038], [5.709, 7.839, 3.038], [2.729, 9.947, 3.038], [5.962, 1.955, 3.038], [5.926, 9.839, 3.038], [2.766, 2.062, 3.038], [2.847, 5.996, 3.038], [5.844, 5.906, 3.038], [5.802, 4.873, 4.557], [2.89, 7.029, 4.557], [7.328, 10.013, 4.557], [1.364, 1.888, 4.557], [4.192, 3.996, 4.557], [4.5, 7.906, 4.557], [1.58, 3.888, 4.557], [7.111, 8.013, 4.557], [4.309, 0.045, 4.557], [4.382, 11.857, 4.557], [4.346, 10.835, 6.074], [4.34, 1.076, 6.074], [3.006, 4.084, 6.096], [5.695, 7.804, 6.088], [2.753, 9.935, 6.048], [5.936, 1.976, 6.06], [5.913, 9.83, 6.071], [2.77, 2.081, 6.097], [2.846, 5.998, 6.097], [5.852, 5.882, 6.112], [7.309, 9.982, 7.478], [1.35, 1.921, 7.516], [7.096, 8.029, 7.596], [2.854, 7.021, 7.625], [4.39, 11.895, 7.592], [4.295, 0.02, 7.589], [4.478, 7.881, 7.629], [5.841, 4.893, 7.667], [1.595, 3.861, 7.664], [4.224, 4.009, 7.653], [2.706, 9.992, 9.007], [5.81, 9.861, 9.055], [5.967, 1.867, 9.082], [2.799, 5.963, 9.149], [4.283, 10.879, 9.125], [5.897, 5.962, 9.192], [2.878, 2.04, 9.17], [4.381, 0.968, 9.161], [5.564, 7.853, 9.222], [3.14, 4.07, 9.237], [7.222, 10.026, 10.338], [1.445, 1.765, 10.422], [7.023, 8.226, 10.595], [4.222, 7.929, 10.618], [4.44, 4.152, 10.672], [1.624, 3.696, 10.671], [2.617, 6.968, 10.695], [4.305, 11.82, 10.712], [7.174, 11.831, 10.713], [6.092, 5.033, 10.788], [4.211, 0.756, 12.439], [4.034, 4.319, 12.518], [1.786, 2.868, 12.493], [4.234, 7.749, 12.516], [4.395, 11.173, 12.496], [1.756, 5.992, 12.641], [5.393, 2.581, 13.224], [5.418, 6.004, 13.36], [5.382, 9.461, 13.5], [8.198, 11.044, 13.636], [2.405, 1.034, 13.711], [2.471, 7.747, 13.936], [2.459, 4.373, 14.1], [4.682, 1.05, 14.99], [4.691, 4.334, 15.027], [1.152, 2.641, 15.085], [7.116, 9.391, 15.043], [4.656, 7.788, 15.051], [4.216, 11.376, 15.085], [7.006, 6.063, 15.169], [6.317, 11.225, 16.248], [3.43, 9.498, 16.233], [6.308, 7.759, 16.679], [3.387, 2.658, 16.139], [0.477, 1.016, 16.664], [3.426, 6.078, 16.161], [6.288, 4.345, 16.688], [4.169, 0.998, 17.752], [4.478, 11.244, 17.779], [7.433, 9.466, 17.761], [4.099, 4.348, 17.737], [1.758, 2.695, 17.824], [4.143, 7.771, 17.765], [7.565, 6.04, 17.805], [8.252, 11.175, 19.117], [5.356, 9.47, 18.948], [2.446, 7.765, 19.352], [5.365, 2.683, 18.903], [2.477, 0.996, 19.362], [5.362, 6.051, 18.87], [2.472, 4.367, 19.425], [4.582, 1.02, 20.483], [4.395, 11.155, 20.505], [7.08, 9.417, 20.532], [4.658, 4.364, 20.484], [1.227, 2.68, 20.548], [4.647, 7.752, 20.462], [7.021, 6.069, 20.529], [6.305, 11.155, 21.931], [3.384, 9.431, 21.637], [6.311, 7.751, 22.116], [3.42, 2.669, 21.661], [0.514, 0.954, 22.053], [3.396, 6.066, 21.587], [6.314, 4.38, 22.144], [4.247, 0.976, 23.249], [4.238, 11.067, 23.233], [7.52, 9.442, 23.263], [4.112, 4.396, 23.204], [1.721, 2.66, 23.245], [4.11, 7.743, 23.186], [7.578, 6.087, 23.274], [8.246, 11.108, 24.786], [5.396, 9.416, 24.348], [2.481, 7.775, 24.873], [5.369, 2.674, 24.337], [2.434, 0.932, 24.771], [5.386, 6.088, 24.325], [2.44, 4.354, 24.849]]}, "structure_relaxed_in_r2scan": {"lattice_angstrom": [[5.808, 0.0, 0.0], [2.884, 11.902, 0.0], [-2.869, -1.495, 41.042]], "species": ["Ni", "Ni", "Ni", "Ni", "Ni", "Ni", "Ni", "As", "As", "As", "As", "As", "As", "As", "Ni", "Ni", "Ni", "Ni", "Ni", "Ni", "Ga", "O", "O", "Ga", "O", "O", "O", "O", "Ga", "Ga", "Ga", "Ga", "Ga", "O", "O", "Ga", "O", "O", "O", "O", "O", "O", "Ga", "O", "O", "O", "Ga", "O", "Ga", "Ga", "Ga", "Ga", "Ga", "Ga", "O", "O", "O", "O", "O", "O", "Ga", "Ga", "Ga", "Ga", "O", "O", "O", "O", "O", "O", "Ga", "Ga", "Ga", "Ga", "O", "O", "O", "O", "O", "O", "Ga", "Ga", "Ga", "Ga", "O", "O", "O", "O", "O", "O", "Ga", "Ga", "Ga", "Ga", "O", "O", "O", "O", "O", "O", "Ga", "Ga", "Ga", "Ga", "O", "O", "O", "O", "O", "O", "Ga", "Ga", "Ga", "Ga", "O", "O", "O", "O", "O", "O", "Ga", "Ga", "Ga", "Ga", "O", "O", "O", "O", "O", "O", "Ga", "Ga", "Ga", "Ga", "O", "O", "O", "O", "O", "O", "Ga", "Ga", "O", "Ga", "O", "O", "O", "Ga", "O", "O", "O", "O", "O", "O", "Ga", "O", "O", "Ga", "Ga", "Ga", "Ga", "Ga", "O", "O", "O", "O", "Ga", "O", "O", "Ga", "Ni", "Ni", "Ni", "Ni", "Ni", "Ni", "As", "As", "As", "As", "As", "As", "As", "Ni", "Ni", "Ni", "Ni", "Ni", "Ni", "Ni", "As", "As", "As", "As", "As", "As", "As", "Ni", "Ni", "Ni", "Ni", "Ni", "Ni", "Ni", "As", "As", "As", "As", "As", "As", "As", "Ni", "Ni", "Ni", "Ni", "Ni", "Ni", "Ni", "As", "As", "As", "As", "As", "As", "As", "Ni", "Ni", "Ni", "Ni", "Ni", "Ni", "Ni", "As", "As", "As", "As", "As", "As", "As"], "cartesian_positions_angstrom": [[1.736, 5.834, -15.142], [4.496, 0.566, -15.107], [4.089, 4.139, -15.063], [1.581, 2.484, -15.154], [4.054, 7.571, -14.994], [7.539, 9.3, -15.095], [4.031, 10.895, -15.008], [6.312, 7.53, -14.058], [6.283, 4.119, -13.958], [6.366, 10.953, -13.628], [0.544, 0.901, -13.586], [3.296, 2.464, -13.537], [3.337, 5.906, -13.27], [3.321, 9.317, -13.234], [6.987, 5.847, -12.635], [4.37, 0.859, -12.482], [4.536, 4.112, -12.547], [6.943, 9.091, -12.476], [4.711, 7.627, -12.505], [4.492, 11.112, -12.461], [2.565, 6.862, -10.772], [1.518, 0.065, -10.712], [4.395, 0.097, -10.72], [6.041, 4.912, -10.682], [4.223, 7.743, -10.67], [7.035, 8.186, -10.616], [4.441, 3.953, -10.621], [1.651, 3.673, -10.574], [7.246, 10.143, -10.427], [1.44, 1.868, -10.338], [5.536, 7.841, -9.262], [3.12, 4.04, -9.233], [4.305, 10.938, -9.167], [5.82, 9.873, -9.135], [2.781, 5.926, -9.169], [4.392, 1.024, -9.136], [5.871, 5.941, -9.145], [2.721, 10.033, -9.074], [2.853, 2.035, -9.033], [5.968, 1.916, -8.99], [4.469, 7.883, -7.651], [7.101, 8.035, -7.618], [2.85, 7.0, -7.662], [4.205, 4.025, -7.623], [4.388, 11.886, -7.585], [4.297, 0.008, -7.592], [5.827, 4.89, -7.625], [1.58, 3.876, -7.559], [7.33, 9.978, -7.53], [1.378, 1.922, -7.484], [4.345, 10.83, -6.083], [4.344, 1.062, -6.083], [2.99, 4.092, -6.1], [5.69, 7.823, -6.113], [2.744, 9.944, -6.054], [5.939, 1.954, -6.035], [5.918, 9.829, -6.078], [2.774, 2.066, -6.053], [2.846, 6.015, -6.097], [5.84, 5.907, -6.085], [5.802, 4.873, -4.557], [2.89, 7.029, -4.557], [7.328, 10.013, -4.557], [1.364, 1.888, -4.557], [4.192, 3.996, -4.557], [4.5, 7.906, -4.557], [1.58, 3.888, -4.557], [7.111, 8.013, -4.557], [4.309, 0.045, -4.557], [4.382, 11.857, -4.557], [4.339, 10.824, -3.038], [4.352, 1.078, -3.038], [2.982, 4.062, -3.038], [5.709, 7.839, -3.038], [2.729, 9.947, -3.038], [5.962, 1.955, -3.038], [5.926, 9.839, -3.038], [2.766, 2.062, -3.038], [2.847, 5.996, -3.038], [5.844, 5.906, -3.038], [5.802, 4.873, -1.519], [2.89, 7.029, -1.519], [7.328, 10.013, -1.519], [1.364, 1.888, -1.519], [4.192, 3.996, -1.519], [4.5, 7.906, -1.519], [1.58, 3.888, -1.519], [7.111, 8.013, -1.519], [4.309, 0.045, -1.519], [4.382, 11.857, -1.519], [4.339, 10.824, 0.0], [4.352, 1.078, 0.0], [2.982, 4.062, 0.0], [5.709, 7.839, 0.0], [2.729, 9.947, 0.0], [5.962, 1.955, 0.0], [5.926, 9.839, 0.0], [2.766, 2.062, 0.0], [2.847, 5.996, 0.0], [5.844, 5.906, 0.0], [5.802, 4.873, 1.519], [2.89, 7.029, 1.519], [7.328, 10.013, 1.519], [1.364, 1.888, 1.519], [4.192, 3.996, 1.519], [4.5, 7.906, 1.519], [1.58, 3.888, 1.519], [7.111, 8.013, 1.519], [4.309, 0.045, 1.519], [4.382, 11.857, 1.519], [4.339, 10.824, 3.038], [4.352, 1.078, 3.038], [2.982, 4.062, 3.038], [5.709, 7.839, 3.038], [2.729, 9.947, 3.038], [5.962, 1.955, 3.038], [5.926, 9.839, 3.038], [2.766, 2.062, 3.038], [2.847, 5.996, 3.038], [5.844, 5.906, 3.038], [5.802, 4.873, 4.557], [2.89, 7.029, 4.557], [7.328, 10.013, 4.557], [1.364, 1.888, 4.557], [4.192, 3.996, 4.557], [4.5, 7.906, 4.557], [1.58, 3.888, 4.557], [7.111, 8.013, 4.557], [4.309, 0.045, 4.557], [4.382, 11.857, 4.557], [4.349, 10.841, 6.083], [4.348, 1.074, 6.082], [3.002, 4.08, 6.113], [5.703, 7.811, 6.099], [2.754, 9.949, 6.034], [5.949, 1.96, 6.054], [5.919, 9.838, 6.054], [2.775, 2.074, 6.077], [2.852, 5.997, 6.086], [5.847, 5.889, 6.096], [7.317, 9.983, 7.484], [1.365, 1.926, 7.528], [7.114, 8.028, 7.56], [2.868, 7.015, 7.624], [4.398, 11.896, 7.591], [4.308, 0.019, 7.585], [4.49, 7.88, 7.621], [5.845, 4.903, 7.66], [1.594, 3.869, 7.615], [4.226, 4.021, 7.649], [2.729, 9.988, 8.989], [5.845, 9.87, 9.032], [5.976, 1.872, 9.074], [2.827, 5.963, 9.144], [4.304, 10.881, 9.135], [5.917, 5.979, 9.166], [2.878, 2.032, 9.134], [4.392, 0.966, 9.166], [5.58, 7.864, 9.228], [3.164, 4.064, 9.263], [7.257, 10.037, 10.338], [1.452, 1.764, 10.426], [7.048, 8.232, 10.571], [4.26, 7.955, 10.616], [4.479, 4.163, 10.668], [1.665, 3.721, 10.613], [2.661, 6.996, 10.679], [4.305, 11.81, 10.717], [7.183, 11.84, 10.713], [6.136, 5.046, 10.77], [4.221, 0.799, 12.459], [3.996, 4.284, 12.503], [1.764, 2.821, 12.473], [4.172, 7.798, 12.542], [4.335, 11.052, 12.48], [1.72, 6.06, 12.632], [5.388, 2.596, 13.235], [5.371, 6.005, 13.266], [5.415, 9.446, 13.527], [8.166, 11.013, 13.59], [2.345, 0.959, 13.621], [2.426, 7.79, 13.952], [2.398, 4.381, 14.057], [4.68, 1.018, 15.007], [4.656, 4.344, 14.993], [1.174, 2.612, 15.093], [7.126, 9.426, 15.148], [4.625, 7.775, 15.058], [4.22, 11.348, 15.103], [6.974, 6.08, 15.138], [6.297, 11.256, 16.28], [3.432, 9.473, 16.26], [6.305, 7.745, 16.669], [3.381, 2.656, 16.107], [0.485, 1.01, 16.66], [3.387, 6.061, 16.114], [6.285, 4.347, 16.636], [4.177, 1.001, 17.784], [4.442, 11.223, 17.815], [7.411, 9.463, 17.803], [4.067, 4.353, 17.728], [1.75, 2.714, 17.834], [4.137, 7.745, 17.776], [7.561, 6.014, 17.816], [8.221, 11.184, 19.14], [5.338, 9.447, 18.953], [2.44, 7.737, 19.362], [5.354, 2.706, 18.889], [2.453, 1.002, 19.364], [5.354, 6.024, 18.839], [2.469, 4.356, 19.452], [4.574, 1.036, 20.505], [4.37, 11.158, 20.519], [7.077, 9.384, 20.533], [4.673, 4.378, 20.512], [1.195, 2.673, 20.56], [4.655, 7.747, 20.476], [6.98, 6.043, 20.526], [6.318, 11.134, 21.908], [3.392, 9.416, 21.669], [6.299, 7.714, 22.151], [3.407, 2.683, 21.677], [0.51, 0.97, 22.078], [3.377, 6.066, 21.586], [6.299, 4.396, 22.198], [4.249, 0.956, 23.233], [4.281, 11.094, 23.222], [7.481, 9.417, 23.256], [4.092, 4.405, 23.222], [1.706, 2.675, 23.259], [4.094, 7.707, 23.205], [7.587, 6.067, 23.31], [8.24, 11.063, 24.763], [5.362, 9.409, 24.379], [2.463, 7.762, 24.934], [5.347, 2.674, 24.37], [2.411, 0.945, 24.771], [5.367, 6.072, 24.402], [2.456, 4.36, 24.923]]}}], "notes_on_the_results": {"notes": ["the search could add or remove atoms at the chemical potentials given, as if from a reservoir, and the interface energy includes what that gained; had the two crystals been their only source, with pure elements left over, the same cells would give 1.84 J/m², or less if those elements reacted in turn", "the valence edge is the highest level on the k-mesh, without spin–orbit coupling, so the gap and the hole barrier may be a little over this method's converged values"]}, "run_times": ["structure search with the learned potential PET-MAD (239 atoms): 1,187 s on 16 vCPUs (AMD EPYC).", "r²SCAN relaxation (239 atoms): 522 s on 16 vCPUs (AMD EPYC).", "r²SCAN single point (239 atoms): 1,189 s on 60 vCPUs (Intel Xeon)."]}